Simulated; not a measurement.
{"series": "direct exchange between the top two layers, as the dopant changes (crystal: Si; face: (001)-2×1; cover: Cl; strain: strained by +1.5% in its plane)", "what_changes": "the dopant", "about": "These values are gathered from the members' own records, and the series may have further members that aren't given here. A pair of members is compared in the methods that have both. The methods disagree on it if two put it in opposite orders, each by more than any stated margin, and it's otherwise too close to tell if one is within that margin. Signs are counted likewise. A percentage is null where the mean size is within the margin. Agreement between methods doesn't show that they're right.", "quantities": [{"quantity": "the barrier from the lowest earlier minimum on the surface to the saddle, in eV", "methods_and_checks": ["Plane-wave PAW DFT on slabs in the DFT code, with no zero-point terms. A learned potential proposed the structures, r²SCAN+rVV10 converged them, and any other method is a single point on those. This sort of step hasn't been checked against measurements. Where 17 of our saddles' energies from the gas were set against experiments, mostly for small molecules on silicon and metals, r²SCAN+rVV10 was off by 0.38 eV on average (70% of their mean size), and too low in 16. On the same structures the error was 0.30 eV (55%) in rev-vdW-DF2, 0.28 eV (51%) in RPBE. RPBE has no dispersion term, so can put a state that dispersion binds, as it does a large adsorbed molecule, far too high. The methods' agreement is therefore also counted without it."], "members": [{"member": "C", "r²SCAN+rVV10": 2.74, "HSE06-D3(BJ)": 2.84, "rev-vdW-DF2": 2.73, "RPBE": 2.88}, {"member": "Ge", "r²SCAN+rVV10": 3.52, "HSE06-D3(BJ)": 3.45, "rev-vdW-DF2": 2.99, "RPBE": 3.32}, {"member": "Sn", "r²SCAN+rVV10": 3.35, "HSE06-D3(BJ)": 3.49, "rev-vdW-DF2": 3.01, "RPBE": 3.06}], "agreement": {"margin": 0.03, "all methods but RPBE": {"on_each_member's_sign": {"agree": 3, "disagree": 0}, "on_each_pair's_order": {"agree": 2, "disagree": 1}}, "all methods": {"on_each_member's_sign": {"agree": 3, "disagree": 0}, "on_each_pair's_order": {"agree": 2, "disagree": 1}}, "HSE06-D3(BJ) against r²SCAN+rVV10": {"on_each_member's_sign": {"agree": 3, "disagree": 0}, "on_each_pair's_order": {"agree": 2, "disagree": 1}, "mean_difference": 0.0567, "mean_absolute_difference_as_percent_of_the_mean_size": 3.2, "mean_absolute_difference_in_changes_between_members_as_percent_of_their_mean_size": 26.9}, "rev-vdW-DF2 against r²SCAN+rVV10": {"on_each_member's_sign": {"agree": 3, "disagree": 0}, "on_each_pair's_order": {"agree": 2, "disagree": 0, "too_close_to_tell": 1}, "mean_difference": -0.293, "mean_absolute_difference_as_percent_of_the_mean_size": 9.2, "mean_absolute_difference_in_changes_between_members_as_percent_of_their_mean_size": 66.7}, "RPBE against r²SCAN+rVV10": {"on_each_member's_sign": {"agree": 3, "disagree": 0}, "on_each_pair's_order": {"agree": 3, "disagree": 0}, "mean_difference": -0.117, "mean_absolute_difference_as_percent_of_the_mean_size": 6.6, "mean_absolute_difference_in_changes_between_members_as_percent_of_their_mean_size": 55.1}}}, {"quantity": "the largest rise on the whole way from the reactants to the products, any desorption included, in eV", "methods_and_checks": ["Plane-wave PAW DFT on slabs in the DFT code, with no zero-point terms. A learned potential proposed the structures, r²SCAN+rVV10 converged them, and any other method is a single point on those. This sort of step hasn't been checked against measurements. Where 17 of our saddles' energies from the gas were set against experiments, mostly for small molecules on silicon and metals, r²SCAN+rVV10 was off by 0.38 eV on average (70% of their mean size), and too low in 16. On the same structures the error was 0.30 eV (55%) in rev-vdW-DF2, 0.28 eV (51%) in RPBE. RPBE has no dispersion term, so can put a state that dispersion binds, as it does a large adsorbed molecule, far too high. The methods' agreement is therefore also counted without it."], "members": [{"member": "C", "r²SCAN+rVV10": 2.74, "HSE06-D3(BJ)": 2.84, "rev-vdW-DF2": 2.73, "RPBE": 2.88}, {"member": "Ge", "r²SCAN+rVV10": 3.52, "HSE06-D3(BJ)": 3.45, "rev-vdW-DF2": 2.99, "RPBE": 3.32}, {"member": "Sn", "r²SCAN+rVV10": 3.35, "HSE06-D3(BJ)": 3.49, "rev-vdW-DF2": 3.01, "RPBE": 3.06}], "agreement": {"margin": 0.03, "all methods but RPBE": {"on_each_member's_sign": {"agree": 3, "disagree": 0}, "on_each_pair's_order": {"agree": 2, "disagree": 1}}, "all methods": {"on_each_member's_sign": {"agree": 3, "disagree": 0}, "on_each_pair's_order": {"agree": 2, "disagree": 1}}, "HSE06-D3(BJ) against r²SCAN+rVV10": {"on_each_member's_sign": {"agree": 3, "disagree": 0}, "on_each_pair's_order": {"agree": 2, "disagree": 1}, "mean_difference": 0.0567, "mean_absolute_difference_as_percent_of_the_mean_size": 3.2, "mean_absolute_difference_in_changes_between_members_as_percent_of_their_mean_size": 26.9}, "rev-vdW-DF2 against r²SCAN+rVV10": {"on_each_member's_sign": {"agree": 3, "disagree": 0}, "on_each_pair's_order": {"agree": 2, "disagree": 0, "too_close_to_tell": 1}, "mean_difference": -0.293, "mean_absolute_difference_as_percent_of_the_mean_size": 9.2, "mean_absolute_difference_in_changes_between_members_as_percent_of_their_mean_size": 66.7}, "RPBE against r²SCAN+rVV10": {"on_each_member's_sign": {"agree": 3, "disagree": 0}, "on_each_pair's_order": {"agree": 3, "disagree": 0}, "mean_difference": -0.117, "mean_absolute_difference_as_percent_of_the_mean_size": 6.6, "mean_absolute_difference_in_changes_between_members_as_percent_of_their_mean_size": 55.1}}}, {"quantity": "the reaction energy, in eV", "methods_and_checks": ["Plane-wave PAW DFT on slabs in the DFT code, with no zero-point terms. A learned potential proposed the structures, r²SCAN+rVV10 converged them, and any other method is a single point on those. This sort of step hasn't been checked against measurements. Where 17 of our saddles' energies from the gas were set against experiments, mostly for small molecules on silicon and metals, r²SCAN+rVV10 was off by 0.38 eV on average (70% of their mean size), and too low in 16. On the same structures the error was 0.30 eV (55%) in rev-vdW-DF2, 0.28 eV (51%) in RPBE. RPBE has no dispersion term, so can put a state that dispersion binds, as it does a large adsorbed molecule, far too high. The methods' agreement is therefore also counted without it."], "members": [{"member": "C", "r²SCAN+rVV10": 1.26, "HSE06-D3(BJ)": 1.23, "rev-vdW-DF2": 1.16, "RPBE": 1.14}, {"member": "Ge", "r²SCAN+rVV10": 0.35, "HSE06-D3(BJ)": 0.33, "rev-vdW-DF2": 0.31, "RPBE": 0.29}, {"member": "Sn", "r²SCAN+rVV10": 0.05, "HSE06-D3(BJ)": 0.08, "rev-vdW-DF2": 0.04, "RPBE": -0.02}], "agreement": {"margin": 0.03, "all methods but RPBE": {"on_each_member's_sign": {"agree": 3, "disagree": 0}, "on_each_pair's_order": {"agree": 3, "disagree": 0}}, "all methods": {"on_each_member's_sign": {"agree": 2, "disagree": 0, "too_close_to_tell": 1}, "on_each_pair's_order": {"agree": 3, "disagree": 0}}, "HSE06-D3(BJ) against r²SCAN+rVV10": {"on_each_member's_sign": {"agree": 3, "disagree": 0}, "on_each_pair's_order": {"agree": 3, "disagree": 0}, "mean_difference": -0.00667, "mean_absolute_difference_as_percent_of_the_mean_size": 4.8, "mean_absolute_difference_in_changes_between_members_as_percent_of_their_mean_size": 5.0}, "rev-vdW-DF2 against r²SCAN+rVV10": {"on_each_member's_sign": {"agree": 3, "disagree": 0}, "on_each_pair's_order": {"agree": 3, "disagree": 0}, "mean_difference": -0.05, "mean_absolute_difference_as_percent_of_the_mean_size": 9.0, "mean_absolute_difference_in_changes_between_members_as_percent_of_their_mean_size": 7.4}, "RPBE against r²SCAN+rVV10": {"on_each_member's_sign": {"agree": 2, "disagree": 0, "too_close_to_tell": 1}, "on_each_pair's_order": {"agree": 3, "disagree": 0}, "mean_difference": -0.0833, "mean_absolute_difference_as_percent_of_the_mean_size": 15.1, "mean_absolute_difference_in_changes_between_members_as_percent_of_their_mean_size": 5.0}}}]}